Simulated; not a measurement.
{"formula": "La3NiIr2Zn3", "space_group": "P-62m", "property": "orbital make-up of the electronic states", "method": {"name": "r²SCAN, with Löwdin's projections of the states", "program": "our DFT code", "known_error": "In our tests on 61 crystals, our DFT code and VASP agreed within 0.05 eV on a centre and 1 point on a share nine times in ten, but another choice of orbitals often changes a share by 10 to 60% of itself, and typically moves a centre by 0.1 eV, or by 0.3 for an early metal's d and 0.7 for a metal's p."}, "notes": ["Our DFT code projects the states on free atoms' orbitals, made orthogonal by Löwdin's method, and our own script averages over energy, so counts and shares are approximate.", "A shell's centre is the mean energy of the middle 80% of its filled states, over all its element's atoms, and its marks are the means around their 10% and 90% points. Its count includes its share of the bonds, so a formally empty shell has one too.", "In our tests against measurement (in arXiv:1505.05245 and arXiv:2007.11150), r²SCAN put the d states of Zn and Cd 1.6 to 3.2 eV too high.", "Energies are from the Fermi level, and states are counted down to −12 eV, or −17 for La 5d and Zn 3d. A shell may have gaps between its marks, so its centre is a mean and needn't be a level. Weight in a distant band can pull a mark far out, and the centre too.", "Densities of states are of both spins, and are converged to about 5%, except beside narrow peaks and in dips. Those at the Fermi level are averaged over about 0.1 eV, so beside a steep edge they take in its tail.", "The rest of the states lies in shells that aren't named, such as most elements' outer s, or in no orbital, as between the atoms. Most metals' empty p shells aren't projected on, so their neighbours' counts and shares take in part of that weight.", "The d shell of La is wide enough to take in part of the neighbours' states, so its weight in the filled states and at the Fermi level can be too high.", "The f shell of La is empty in the free atom, so its count is mixed in from other states, and its weight in the filled states and at the Fermi level depends much on the projection.", "These states are calculated without spin–orbit coupling, which would split Ir 5d."], "values": {"filled_shells": {"La 5d": {"electrons_per_atom": 2.5, "centre_eV": -2.67, "lower_mark_eV": -5.2, "upper_mark_eV": -0.5}, "La 4f": {"electrons_per_atom": 0.2, "centre_eV": -1.92, "lower_mark_eV": -3.5, "upper_mark_eV": -0.4}, "Ni 3d": {"electrons_per_atom": 9.0, "centre_eV": -1.61, "lower_mark_eV": -2.4, "upper_mark_eV": -1.0}, "Ir 5d": {"electrons_per_atom": 8.1, "centre_eV": -2.41, "lower_mark_eV": -3.5, "upper_mark_eV": -1.5}, "Zn 3d": {"electrons_per_atom": 10.0, "centre_eV": -7.26, "lower_mark_eV": -7.5, "upper_mark_eV": -7.1}}, "states_at_the_fermi_level_per_eV_per_atom": 0.6, "mean_states_per_eV_per_atom_in_ranges_from_the_fermi_level": {"−1.5 to 0 eV": 0.53, "−0.3 to 0 eV": 0.5, "0 to 0.3 eV": 0.65, "0 to 1.5 eV": 0.6}, "shares_at_the_fermi_level_percent": {"La 5d": 43, "Ir 5d": 10, "Ni 3d": 8, "La 4f": 5, "the rest": 33}, "states_at_the_fermi_level_per_eV_per_atom_of_its_element": {"La 5d": 0.78, "La 4f": 0.096, "Ni 3d": 0.44, "Ir 5d": 0.28, "Zn 3d": 0.008}}, "structure": {"cell": {"a": 7.319, "c": 3.975}, "sites": [["La", "3f", 0.4181, 0, 0], ["Ni", "1a", 0, 0, 0], ["Ir", "2d", "1/3", "2/3", 0.5], ["Zn", "3g", 0.7785, 0, 0.5]], "relaxed_in": "r²SCAN", "starting_structure": "a calculated one from the Open Quantum Materials Database"}, "ground_state": {"method": "r²SCAN", "program": "our DFT code", "energy_above_hull_meV_per_atom": 15, "magnetic_order": "none"}, "notes_on_the_results": {"notes": ["Within 1.5 eV of the Fermi level the density of states, per eV and atom and averaged over about 0.1 eV, is highest (1.86) at the lower end of that range. Within 1.5 eV of the Fermi level it is lowest (0.29) at −0.40 eV."]}, "run_times": {"this_property": ["Our DFT code, r²SCAN single point with density of states (9 atoms, 324 k-points, 2,057-point k-mesh for the density of states): 32 s on 16 vCPUs (AMD EPYC)."]}}